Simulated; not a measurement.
{"material": "amorphous SiO₂/largely crystalline HfO₂ with an oxide layer of 75% Sn and 25% C", "family": "dipole layers between amorphous silica and largely crystalline hafnia", "design": {"dopant": "C", "codopant": "Sn", "share": 75}, "added_cations_1e14_per_cm2": {"C": 1.81, "Sn": 5.44}, "method": "Learned potentials made this structure. NEP89 quenched the two films, and PET-MAD relaxed them, and then, with every mass set to 25 u, melted the middle of the stack at 5000 K, held it at 3200 K for 4.5 ps, cooled it to 1400 K in 9 ps and then to 100 K, and relaxed it. r²SCAN at 500 eV (PAW, Γ point, dipole correction) then relaxed it for up to 12 steps, towards 0.12 eV/Å. Atoms tagged 0 stayed where the potentials put them, and those tagged 2 moved as one body. The undoped stacks' and crystalline oxides' values were calculated beforehand in the DFT code, with the same PAW files. A threshold shift is the vacuum step of a blank, which is the same stack with a layer of HfO₂, less this stack's. In trials with C alone, no chain of bonds joined the silica to the hafnia in 12 of 16 cells. The shift of such a cell is that of two separate faces with the oxide between them, and not of a bonded gate stack. About half of the carbon was free CO₂.", "check_against_measurements": "This method missed its check: for six elements, differences between mean shifts were 0.32 V off, where 0.25 was allowed and predicting no change gives 0.44. That supports a large change's direction, and not its size. The other quantities are unchecked. No measured shift was compared for C. No measured shift was compared for Sn.", "limits": "There is no silicon channel, gate metal or fixed charge, and the layer was put at the interface by hand. The potentials have no explicit long-range electrostatics. PET-MAD's energies favour large dipoles more than r²SCAN's do, so it probably exaggerates differences between layers. The slab's free faces can set its gap. The melt's height is fixed by an assumed volume for each oxide, which the added thickness mostly repeats.", "note": "This is one small glass. Its step scatters from glass to glass by 0.6 to 1.2 V, depending on the layer, so only the mean of many is a prediction. A state's shares are as the DFT code divides it among the atoms, and another division would give other shares.", "zero_of_the_shifts": "The blank only adds HfO₂ to HfO₂, which should shift nothing, yet its vacuum step lies 0.26 ± 0.05 V from that of the stack with no layer, for an unknown cause. So the zero of these shifts is unsure by about that much, and those from the blank were mostly more negative than the measured ones. This layer's mean shift is negative from the blank and positive from the stack with no layer, so the calculation doesn't show which way it moves a threshold.", "threshold_shift_of_all_cells_V": {"mean": -0.036, "standard_error": 0.083, "cells": 109, "mean_from_the_stack_with_no_layer": 0.243}, "r2SCAN": {"vacuum_step_hafnia_less_silica_eV": -1.888, "slab_gap_eV": 2.738, "highest_filled_state_shares": {"O": 0.96, "Si": 0.0, "Hf": 0.01, "Sn": 0.03, "C": 0.0}, "lowest_empty_state_shares": {"O": 0.58, "Si": 0.01, "Hf": 0.06, "Sn": 0.34, "C": 0.01}, "threshold_shift_V": 0.518, "largest_force_left_eV_per_angstrom": 0.31, "dopants": {"C": {"effective_coordination_number": 2.96, "oxygen_bond_angstrom": 1.284, "share_of_its_oxygens_on_Si": 0.17, "share_of_its_oxygens_on_Hf": 0.5}, "Sn": {"effective_coordination_number": 4.73, "oxygen_bond_angstrom": 2.018, "share_of_its_oxygens_on_Si": 0.27, "share_of_its_oxygens_on_Hf": 0.45}}, "Si_O_Si_bridges": 44, "oxygens_on_one_Si": 8, "O_O_bonds": 0}, "structure_from_the_learned_potentials": {"cell_angstrom": [10.5, 10.5, 30.0], "elements": "O O Si O O O O Si Si O O Si O O O Si O O Si Si Si O O Si O O O Si O O Si Si O O O O O Si Si O O O Si Si O O Si O O Si O O O O O O O O O Si O Si Si O O O O Si Si O O Si Hf O O O Hf Hf O O O Hf O Hf O Hf Hf O O Hf Hf O O O O Hf O O O O Hf Hf O Hf Hf O O O O O O O O O Hf Hf Hf Hf O O O O O Hf O O Hf O O O O Hf O O O Hf Hf O O O Hf O O O O O O Sn Sn O C O O O O O O Sn O O O Sn Sn C O O O Sn", "tags": "100010111010110001101101111100110011101101010001000101011110010100001000112212121111212222222122211212122112112211121222122111111112122211221221111111111111111111111111", "positions_angstrom": [[9.766, 1.74, 11.516], [0.514, 7.755, 8.259], [7.578, 5.099, 6.298], [5.448, 2.96, 7.652], [10.229, 9.779, 10.909], [6.96, 9.418, 6.08], [8.807, 7.686, 11.775], [7.039, 4.544, 12.871], [2.673, 0.521, 9.697], [1.35, 4.02, 5.713], [1.402, 0.004, 13.181], [0.034, 3.964, 6.698], [1.265, 1.304, 9.881], [3.725, 9.349, 13.342], [3.249, 5.728, 5.944], [6.077, 6.374, 8.551], [7.47, 6.648, 5.724], [9.89, 6.072, 10.045], [10.281, 0.803, 10.301], [3.808, 7.034, 6.708], [5.961, 2.643, 10.834], [7.362, 2.284, 10.019], [5.039, 7.69, 5.879], [1.243, 4.904, 13.162], [10.461, 5.789, 12.719], [1.166, 3.33, 12.946], [5.574, 1.036, 10.887], [5.593, 6.764, 11.563], [6.71, 7.757, 7.984], [0.316, 5.029, 7.889], [6.918, 0.674, 9.984], [2.476, 9.612, 12.355], [4.504, 6.445, 8.082], [2.979, 3.756, 7.785], [2.454, 5.562, 12.334], [3.088, 10.471, 11.138], [5.859, 5.662, 12.713], [4.164, 3.02, 8.609], [9.348, 6.161, 11.574], [8.184, 0.271, 18.939], [4.05, 3.232, 5.461], [1.925, 6.251, 9.805], [5.555, 2.891, 6.045], [8.858, 9.305, 11.694], [9.461, 0.794, 8.892], [3.743, 1.508, 9.017], [9.966, 0.881, 7.362], [7.702, 9.973, 10.74], [0.534, 10.145, 7.05], [2.902, 4.169, 6.193], [2.411, 9.718, 8.789], [6.342, 6.409, 10.157], [6.595, 4.036, 5.533], [6.309, 3.221, 12.282], [0.008, 2.388, 7.085], [6.12, 9.834, 14.44], [5.927, 8.149, 12.387], [4.097, 6.978, 11.038], [1.917, 8.156, 11.817], [0.559, 6.25, 8.9], [9.084, 4.483, 6.132], [5.155, 8.721, 13.696], [1.488, 8.949, 7.703], [4.83, 3.557, 10.029], [8.576, 0.774, 6.552], [6.12, 1.372, 5.87], [6.996, 5.216, 7.833], [7.029, 0.372, 6.806], [2.534, 6.754, 11.236], [2.605, 8.134, 6.817], [6.599, 0.377, 8.431], [6.583, 7.89, 6.36], [1.71, 2.065, 19.339], [2.94, 9.053, 20.837], [6.516, 5.552, 24.531], [1.597, 0.304, 22.725], [4.412, 3.79, 20.401], [2.708, 9.051, 23.007], [3.001, 3.696, 18.945], [9.374, 3.802, 22.527], [1.96, 5.48, 16.918], [1.779, 5.352, 19.031], [10.492, 7.664, 18.42], [9.654, 3.847, 20.413], [4.074, 2.054, 24.495], [1.648, 9.062, 19.09], [0.122, 0.3, 24.112], [4.127, 0.304, 22.531], [9.323, 2.053, 24.486], [2.711, 2.053, 23.016], [7.958, 5.551, 23.003], [9.321, 5.556, 24.483], [6.518, 9.047, 24.532], [8.239, 2.029, 20.862], [1.265, 2.052, 24.539], [5.373, 0.298, 24.116], [4.125, 3.801, 22.532], [1.928, 9.342, 17.01], [8.318, 2.211, 16.984], [6.844, 3.799, 22.724], [4.214, 7.397, 20.318], [5.372, 7.299, 24.11], [0.512, 3.671, 18.845], [5.372, 3.8, 24.117], [7.96, 2.051, 23.009], [5.531, 2.004, 20.746], [8.256, 3.788, 19.009], [1.595, 3.802, 22.726], [8.246, 5.571, 20.85], [5.062, 8.044, 18.36], [9.372, 7.3, 22.52], [6.844, 0.3, 22.722], [0.238, 5.69, 20.339], [9.539, 9.656, 16.194], [6.954, 2.018, 19.236], [0.12, 3.801, 24.115], [6.872, 9.156, 19.073], [2.708, 5.553, 23.009], [1.264, 5.554, 24.533], [9.376, 0.305, 22.524], [7.621, 4.209, 14.326], [4.122, 7.299, 22.525], [6.517, 2.048, 24.536], [4.363, 0.299, 20.422], [0.258, 0.621, 18.597], [8.422, 7.418, 15.184], [9.554, 0.324, 20.416], [5.504, 9.03, 20.628], [0.28, 2.013, 20.759], [2.994, 5.494, 20.808], [0.214, 9.097, 20.495], [0.119, 7.301, 24.107], [8.205, 9.049, 20.824], [1.591, 7.302, 22.715], [4.074, 9.049, 24.482], [7.958, 9.05, 23.001], [5.009, 8.908, 16.566], [3.013, 2.076, 20.91], [6.842, 7.301, 22.714], [1.266, 9.048, 24.532], [9.422, 7.329, 20.325], [9.324, 9.052, 24.477], [4.073, 5.554, 24.487], [6.904, 9.271, 16.887], [1.695, 0.99, 16.377], [1.656, 5.027, 14.792], [3.678, 10.483, 16.288], [9.703, 7.234, 16.64], [8.157, 4.104, 16.218], [2.812, 0.314, 19.057], [2.421, 10.447, 16.557], [9.676, 5.242, 16.73], [5.754, 3.62, 18.875], [0.978, 6.993, 15.587], [8.824, 9.911, 13.215], [6.821, 5.304, 17.007], [7.88, 7.277, 18.902], [7.984, 9.318, 14.965], [2.604, 7.282, 19.012], [4.876, 7.742, 14.992], [5.443, 5.749, 20.221], [0.26, 1.602, 13.211], [9.988, 1.009, 16.72], [1.521, 5.852, 15.796], [5.66, 0.389, 18.805], [8.199, 5.062, 11.85], [9.944, 1.904, 14.938], [6.97, 5.38, 18.974]]}, "structure_after_r2SCAN": {"cell_angstrom": [10.5, 10.5, 30.0], "elements": "O O Si O O O O Si Si O O Si O O O Si O O Si Si Si O O Si O O O Si O O Si Si O O O O O Si Si O O O Si Si O O Si O O Si O O O O O O O O O Si O Si Si O O O O Si Si O O Si Hf O O O Hf Hf O O O Hf O Hf O Hf Hf O O Hf Hf O O O O Hf O O O O Hf Hf O Hf Hf O O O O O O O O O Hf Hf Hf Hf O O O O O Hf O O Hf O O O O Hf O O O Hf Hf O O O Hf O O O O O O Sn Sn O C O O O O O O Sn O O O Sn Sn C O O O Sn", "tags": "100010111010110001101101111100110011101101010001000101011110010100001000112212121111212222222122211212122112112211121222122111111112122211221221111111111111111111111111", "positions_angstrom": [[9.826, 1.849, 11.464], [0.514, 7.755, 8.259], [7.578, 5.099, 6.298], [5.448, 2.96, 7.652], [10.298, 9.87, 10.858], [6.96, 9.418, 6.08], [8.874, 7.791, 11.76], [6.976, 4.664, 12.805], [2.656, 0.539, 9.667], [1.35, 4.02, 5.713], [1.345, 0.0, 13.146], [0.034, 3.964, 6.698], [1.282, 1.382, 9.786], [3.614, 9.216, 13.224], [3.249, 5.728, 5.944], [6.077, 6.374, 8.551], [7.47, 6.648, 5.724], [9.906, 6.107, 10.051], [10.318, 0.898, 10.26], [3.808, 7.034, 6.708], [5.976, 2.675, 10.824], [7.366, 2.32, 9.989], [5.039, 7.69, 5.879], [1.217, 4.945, 13.127], [10.404, 5.79, 12.708], [1.13, 3.354, 13.12], [5.604, 1.063, 10.899], [5.531, 6.807, 11.513], [6.71, 7.757, 7.984], [0.316, 5.029, 7.889], [6.929, 0.712, 9.964], [2.364, 9.586, 12.278], [4.504, 6.445, 8.082], [2.979, 3.756, 7.785], [2.398, 5.534, 12.202], [3.018, 10.498, 11.123], [5.719, 5.692, 12.659], [4.164, 3.02, 8.609], [9.335, 6.241, 11.559], [8.492, 0.879, 18.397], [4.05, 3.232, 5.461], [1.959, 6.234, 9.722], [5.555, 2.891, 6.045], [8.92, 9.395, 11.606], [9.461, 0.794, 8.892], [3.743, 1.508, 9.017], [9.966, 0.881, 7.362], [7.732, 10.003, 10.675], [0.534, 10.145, 7.05], [2.902, 4.169, 6.193], [2.411, 9.718, 8.789], [6.302, 6.406, 10.147], [6.595, 4.036, 5.533], [6.351, 3.275, 12.256], [0.008, 2.388, 7.085], [6.029, 10.096, 14.098], [5.952, 8.179, 12.308], [4.044, 7.094, 11.012], [1.79, 8.145, 11.708], [0.559, 6.25, 8.9], [9.084, 4.483, 6.132], [5.135, 8.831, 13.539], [1.488, 8.949, 7.703], [4.829, 3.568, 10.026], [8.576, 0.774, 6.552], [6.12, 1.372, 5.87], [6.996, 5.216, 7.833], [7.029, 0.372, 6.806], [2.494, 6.768, 11.159], [2.605, 8.134, 6.817], [6.599, 0.377, 8.431], [6.583, 7.89, 6.36], [1.911, 2.757, 18.923], [3.116, 9.779, 20.437], [6.685, 6.257, 24.131], [1.766, 1.009, 22.325], [4.582, 4.476, 20.01], [2.877, 9.756, 22.607], [3.196, 4.388, 18.541], [9.543, 4.507, 22.126], [2.1, 6.26, 16.629], [1.948, 6.058, 18.678], [10.733, 8.254, 18.062], [9.853, 4.534, 20.017], [4.243, 2.759, 24.095], [1.863, 9.749, 18.695], [0.29, 1.006, 23.712], [4.296, 1.01, 22.131], [9.491, 2.758, 24.086], [2.88, 2.759, 22.616], [8.127, 6.256, 22.603], [9.49, 6.262, 24.082], [6.686, 9.752, 24.131], [8.405, 2.674, 20.413], [1.434, 2.757, 24.139], [5.542, 1.003, 23.716], [4.293, 4.506, 22.132], [2.431, 9.808, 16.637], [8.244, 2.829, 16.816], [7.012, 4.504, 22.324], [4.393, 8.103, 19.959], [5.54, 8.004, 23.709], [0.709, 4.367, 18.486], [5.541, 4.505, 23.717], [8.129, 2.756, 22.608], [5.68, 2.709, 20.361], [8.47, 4.552, 18.606], [1.763, 4.507, 22.325], [8.4, 6.29, 20.459], [5.221, 8.744, 18.081], [9.54, 8.006, 22.12], [7.013, 1.005, 22.321], [0.399, 6.367, 20.002], [9.534, 9.93, 16.011], [7.14, 2.712, 18.797], [0.288, 4.507, 23.714], [7.019, 9.823, 18.683], [2.877, 6.258, 22.609], [1.433, 6.259, 24.133], [9.545, 1.01, 22.124], [7.565, 4.442, 14.268], [4.291, 8.004, 22.125], [6.686, 2.753, 24.135], [4.556, 1.009, 20.04], [0.505, 1.195, 18.216], [8.408, 7.791, 14.952], [9.756, 0.983, 20.04], [5.695, 9.747, 20.284], [0.456, 2.676, 20.331], [3.158, 6.175, 20.435], [0.406, 9.77, 20.112], [0.288, 8.006, 23.706], [8.38, 9.784, 20.417], [1.76, 8.007, 22.314], [4.243, 9.754, 24.081], [8.127, 9.755, 22.601], [4.928, 9.52, 16.235], [3.167, 2.775, 20.51], [7.011, 8.006, 22.314], [1.435, 9.753, 24.131], [9.638, 8.035, 19.931], [9.492, 9.757, 24.076], [4.241, 6.259, 24.086], [6.862, 9.97, 16.524], [1.607, 1.258, 15.801], [1.704, 5.326, 14.693], [3.772, 11.19, 15.614], [9.846, 7.8, 16.295], [8.211, 4.741, 16.078], [3.041, 1.023, 18.622], [2.566, 10.969, 15.994], [9.816, 5.798, 16.433], [5.977, 4.323, 18.535], [0.997, 7.424, 15.081], [8.892, 10.14, 13.067], [6.933, 6.063, 16.742], [8.1, 8.0, 18.499], [7.907, 9.663, 14.739], [2.799, 7.966, 18.675], [4.964, 8.038, 14.975], [5.603, 6.445, 19.896], [0.203, 1.6, 13.219], [9.736, 1.332, 16.626], [1.587, 6.355, 15.478], [5.898, 1.088, 18.458], [8.11, 5.226, 11.789], [9.6, 1.946, 14.765], [7.149, 6.12, 18.684]]}, "run_times": ["melt and quench of 2 cells with the learned potential PET-MAD, 64 runs (168 atoms): 2,251 to 5,944 s each on 4 vCPUs (AMD EPYC, Intel Xeon).", "r²SCAN relaxation, 119 runs (168 atoms): 182 to 920 s each on 16 vCPUs (AMD EPYC, Intel Xeon).", "HSE06 single point, 4 runs (168 atoms): 528 to 928 s each on 16 vCPUs (AMD EPYC, Intel Xeon)."]}